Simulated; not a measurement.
{"property": "the formation energy of a kink in a step, from a kinked vicinal face", "crystal": "TiN, in the rock salt structure", "terrace": "(100)", "step": "the step along [010]", "kinked_faces": "(13 -1 3)", "series": ["Kinks in the step along [010] on TiN(100), by the kinks' spacing", "Kinks every 1.5 periods in the step along [010] between the (100) terraces of rock salt crystals, by the crystal"], "method": "Plane-wave PAW DFT in VASP 6.6.1, in r²SCAN+rVV10, PBEsol, RPBE and LDA, with the datasets N and Ti_pv (made for PBE), a cutoff of 500 eV and 0.3 eV of first-order Methfessel–Paxton smearing, from which the energies are extrapolated to none. In rVV10, b is 11.95. PBEsol relaxed the atoms, keeping their symmetry, until no force passed 0.010 eV/Å, with rough real-space projectors and at least 14 k-points in the whole zone. Each method's energy is a single point on that structure, stretched to the method's own bulk lattice, on at least 66 k-points in PBEsol and as dense a mesh in the others. Each slab's energy includes a small correction for the truncation of its Ewald sum. The runs have no spin. There is no spin–orbit, zero-point or thermal term. No reconstruction was tried, though some real faces and edges have one.", "definitions": "At a kink a step moves sideways by one row of atoms. Its energy is that of a vicinal face with regularly kinked steps, less that of its terraces, from flat slabs, and less that of the same length of straight step, from a vicinal face with nearly the same terraces' width and thickness. It includes the kinks' interaction at this spacing. This step has 2 sorts of kink, and the value is their mean, which is half the energy of making a pair with no excess of either element. That of one that ends in either element depends on the chemical potentials, and is given midway between the pure elements' limits. Each slab was cut from the bulk crystal with a centre of inversion, so that its two faces are alike, and no atom is held. Lengths are in Å, and atoms are listed from the outermost in. Neighbours are those within 2.53 Å as cut. An atom's move and the mean change in its distances to them are from the slab as cut. Its d centre is the mean energy of its filled d states, relative to the Fermi level.", "kink_energy_meV": {"r²SCAN+rVV10": 474, "PBEsol": 566, "RPBE": 459, "LDA": 614}, "changes_in_PBEsol's_kink_energy_in_numerical_checks": {"slabs about 9.5 Å thick in place of 12.5": "-6 meV (1%)", "a k-mesh about 1.25 times as coarse each way": "+5 meV (1%)"}, "trial_with_spin": "In r²SCAN+rVV10, on the relaxation's k-mesh and begun with 1 μB on each transition-metal atom, a thinner kinked slab kept up to 0.39 μB on an atom, and changed in energy by -60 meV for each kink, with its terrace and all that lies beneath.", "straight_step's_energy_at_this_thickness_meV_per_period": {"r²SCAN+rVV10": 1056, "PBEsol": 1015, "RPBE": 810, "LDA": 1085}, "in_PBEsol": {"kinked_slabs": [{"kinks'_spacing_ang": 6.3, "terraces'_mean_width_ang": 9.1, "missing_neighbours_per_kink_beyond_the_straight_step's": 1.0, "fall_in_the_kink's_energy_by_relaxation_meV": 69, "each_kink_has": "0.5 fewer N atoms than the crystal and its terraces would have", "this_kink's_own_energy_meV": 748, "its_changes_in_numerical_checks": {"slabs about 9.5 Å thick in place of 12.5": "+18 meV (2%)", "a k-mesh about 1.25 times as coarse each way": "+5 meV (1%)"}, "face": "(13 -1 3)", "atoms": {"Ti": 39, "N": 38}, "thickness_in_the_terrace's_layers": 6.0, "cell_ang": [[6.658, 0.0, 0.0], [0.666, 8.908, 0.0], [0.0, 0.0, 24.0]], "upper_face's_atoms_that_lack_neighbours": ["Ti at 2.80 6.49 17.85; 3 neighbours; moved by +0.14 -0.28 -0.13; bonds -8.0%; d centre -3.08 eV", "N at 4.65 5.97 17.84; 4 neighbours; moved by -0.01 -0.15 +0.02; bonds -2.9%", "N at 1.98 4.79 17.59; 5 neighbours; moved by -0.02 -0.04 +0.08; bonds +0.3%", "Ti at 6.54 5.35 17.52; 4 neighbours; moved by -0.12 -0.12 -0.15; bonds -3.7%; d centre -3.25 eV", "N at 5.99 3.50 17.20; 5 neighbours; moved by +0.00 -0.03 +0.01; bonds -1.0%", "Ti at 3.98 4.11 17.17; 5 neighbours; moved by -0.01 -0.07 -0.18; bonds -1.8%; d centre -3.53 eV", "N at 3.32 2.21 16.92; 5 neighbours; moved by -0.01 -0.03 +0.04; bonds -0.4%", "Ti at 1.33 2.91 16.89; 5 neighbours; moved by +0.00 +0.02 -0.15; bonds -1.6%; d centre -3.56 eV", "N at 0.66 0.97 16.60; 5 neighbours; moved by -0.01 +0.03 +0.04; bonds -0.2%", "Ti at 5.33 1.64 16.57; 5 neighbours; moved by +0.00 +0.05 -0.15; bonds -1.9%; d centre -3.62 eV", "Ti at 2.68 0.40 16.30; 5 neighbours; moved by +0.02 +0.10 -0.11; bonds -1.5%; d centre -3.55 eV", "N at 5.33 8.61 16.29; 5 neighbours; moved by +0.01 +0.05 +0.04; bonds -0.7%", "Ti at 0.64 8.04 16.06; 5 neighbours; moved by -0.03 +0.13 -0.03; bonds -0.5%; d centre -3.37 eV"]}, {"kinks'_spacing_ang": 6.3, "terraces'_mean_width_ang": 9.1, "missing_neighbours_per_kink_beyond_the_straight_step's": 1.0, "fall_in_the_kink's_energy_by_relaxation_meV": 467, "each_kink_has": "0.5 more N atoms than the crystal and its terraces would have", "this_kink's_own_energy_meV": 385, "its_changes_in_numerical_checks": {"slabs about 9.5 Å thick in place of 12.5": "-30 meV (8%)", "a k-mesh about 1.25 times as coarse each way": "+4 meV (1%)"}, "face": "(13 -1 3)", "atoms": {"N": 39, "Ti": 38}, "thickness_in_the_terrace's_layers": 5.8, "cell_ang": [[6.658, 0.0, 0.0], [0.666, 8.908, 0.0], [0.0, 0.0, 24.0]], "upper_face's_atoms_that_lack_neighbours": ["N at 2.84 6.52 17.94; 3 neighbours; moved by +0.18 -0.25 -0.04; bonds -7.1%", "Ti at 4.64 5.83 17.68; 4 neighbours; moved by -0.03 -0.29 -0.14; bonds -6.6%; d centre -3.54 eV", "N at 6.61 5.32 17.67; 4 neighbours; moved by -0.05 -0.16 +0.01; bonds -2.2%", "Ti at 1.89 4.85 17.41; 5 neighbours; moved by -0.10 +0.03 -0.10; bonds -1.9%; d centre -3.55 eV", "N at 4.01 4.08 17.35; 5 neighbours; moved by +0.01 -0.10 +0.00; bonds -0.3%", "N at 1.34 2.86 17.06; 5 neighbours; moved by +0.01 -0.03 +0.03; bonds +0.0%", "Ti at 6.02 3.45 17.01; 5 neighbours; moved by +0.03 -0.08 -0.18; bonds -2.6%; d centre -3.67 eV", "N at 5.32 1.56 16.76; 5 neighbours; moved by +0.00 -0.03 +0.04; bonds -0.3%", "Ti at 3.31 2.26 16.72; 5 neighbours; moved by -0.02 +0.02 -0.15; bonds -2.2%; d centre -3.71 eV", "N at 2.67 0.32 16.43; 5 neighbours; moved by +0.00 +0.03 +0.02; bonds -0.5%", "Ti at 0.67 0.98 16.42; 5 neighbours; moved by +0.01 +0.03 -0.14; bonds -1.7%; d centre -3.57 eV", "Ti at 5.35 8.66 16.13; 5 neighbours; moved by +0.02 +0.10 -0.12; bonds -1.5%; d centre -3.55 eV", "N at 0.67 7.96 16.12; 5 neighbours; moved by +0.00 +0.05 +0.03; bonds -0.8%"]}], "straight_slab": {"terraces'_width_ang": 8.4, "face": "(401)", "atoms": {"Ti": 24, "N": 24}, "thickness_in_the_terrace's_layers": 6.0, "cell_ang": [[4.211, 0.0, 0.0], [2.105, 8.681, 0.0], [0.0, 0.0, 23.7]], "upper_face's_atoms_that_lack_neighbours": ["N at 3.16 5.95 17.77; 4 neighbours; moved by +0.00 -0.17 +0.04; bonds -0.4%", "Ti at 5.26 5.89 17.60; 4 neighbours; moved by +0.00 -0.24 -0.12; bonds -3.7%; d centre -3.31 eV", "N at 1.05 4.01 17.23; 5 neighbours; moved by +0.00 -0.07 +0.02; bonds -1.3%", "Ti at 3.16 4.04 17.04; 5 neighbours; moved by +0.00 -0.05 -0.17; bonds -2.3%; d centre -3.65 eV", "N at 3.16 2.01 16.74; 5 neighbours; moved by +0.00 -0.03 +0.04; bonds -0.2%", "Ti at 1.05 2.07 16.54; 5 neighbours; moved by +0.00 +0.02 -0.16; bonds -2.0%; d centre -3.65 eV", "N at 1.05 0.04 16.22; 5 neighbours; moved by +0.00 +0.04 +0.03; bonds -0.6%", "Ti at 3.16 0.11 16.07; 5 neighbours; moved by +0.00 +0.11 -0.12; bonds -1.5%; d centre -3.54 eV"]}}, "bulk_lattices_ang": {"r²SCAN+rVV10": {"a": 4.235}, "PBEsol": {"a": 4.211}, "RPBE": {"a": 4.28}, "LDA": {"a": 4.181}}, "doubts": ["Some of these results are doubtful; see the notes after them."], "notes_on_the_results": {"doubts": ["The single points leave forces of up to 0.35 eV/Å in r²SCAN+rVV10 and 0.38 eV/Å in RPBE, so relaxing further in those methods would change the energy more than usual.", "In r²SCAN+rVV10, spin lowers a thinner kinked slab by 60 meV for each kink, so that method's values, which are without spin, aren't of its lowest state. The other methods weren't tried with spin."]}, "run_times": ["r²SCAN+rVV10 fit of a bulk lattice, in VASP, 2 runs (2 atoms): 189 to 1,588 s each on 16 vCPUs (AMD EPYC).", "PBEsol fit of a bulk lattice, in VASP, 2 runs (2 atoms): 48 to 453 s each on 16 vCPUs (AMD EPYC).", "RPBE fit of a bulk lattice, in VASP, 2 runs (2 atoms): 60 to 341 s each on 16 vCPUs (AMD EPYC).", "LDA fit of a bulk lattice, in VASP, 2 runs (2 atoms): 68 to 409 s each on 16 vCPUs (AMD EPYC).", "PBEsol relaxation of a slab, in VASP, 6 runs (36 to 77 atoms): 524 to 4,306 s each on 32 vCPUs (AMD EPYC, Intel Xeon).", "r²SCAN+rVV10 single point of a slab, in VASP, 5 runs (48 to 77 atoms): 835 to 14,659 s each on 32 vCPUs (AMD EPYC, Intel Xeon).", "PBEsol relaxation of a slab, in VASP, 9 runs (8 to 24 atoms): 217 to 1,966 s each on 16 vCPUs (AMD EPYC).", "r²SCAN+rVV10 single point of a slab, in VASP, 9 runs (8 to 24 atoms): 535 to 3,636 s each on 16 vCPUs (AMD EPYC).", "r²SCAN+rVV10 fit of a bond length, in VASP (2 atoms): 509 s on 16 vCPUs (AMD EPYC).", "PBEsol single point of a slab, in VASP, 9 runs (36 to 77 atoms): 802 to 5,545 s each on 32 vCPUs (AMD EPYC).", "PBEsol single point of a slab, in VASP, 9 runs (8 to 24 atoms): 178 to 1,937 s each on 16 vCPUs (AMD EPYC).", "PBEsol fit of a bond length, in VASP (2 atoms): 61 s on 16 vCPUs (AMD EPYC).", "RPBE single point of a slab, in VASP, 3 runs (48 to 77 atoms): 1,416 to 4,914 s each on 32 vCPUs (AMD EPYC, Intel Xeon).", "RPBE single point of a slab, in VASP, 9 runs (8 to 24 atoms): 150 to 1,679 s each on 16 vCPUs (AMD EPYC, Intel Xeon).", "RPBE fit of a bond length, in VASP (2 atoms): 78 s on 16 vCPUs (AMD EPYC).", "LDA single point of a slab, in VASP, 3 runs (48 to 77 atoms): 1,721 to 7,814 s each on 32 vCPUs (AMD EPYC).", "LDA single point of a slab, in VASP, 9 runs (8 to 24 atoms): 160 to 1,466 s each on 16 vCPUs (AMD EPYC, Intel Xeon).", "LDA fit of a bond length, in VASP (2 atoms): 56 s on 16 vCPUs (AMD EPYC)."]}